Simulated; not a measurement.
{"formula": "AgCd", "space_group": "Pm-3m", "property": "vacancy", "of": {"defect": "Cd vacancy", "charge": 0}, "method": {"name": "r²SCAN supercell, relaxed in a fixed cell", "program": "dft", "known_error": "In 25 pure metals the vacancy's energy was 0.3 eV from the measured one on average and up to 1.1 eV off; no alloy or metallic compound was checked, and of magnetic compounds only two oxides, whose O vacancies were 0.3 and 0.9 eV too high."}, "values": {"formation_energy_with_its_atom_put_in_its_element_eV": null, "element_as": null, "change_of_net_moment_muB": null}, "structure": {"cell": {"a": 3.345}, "sites": [["Ag", "1a", 0, 0, 0], ["Cd", "1b", 0.5, 0.5, 0.5]], "relaxed_in": "r²SCAN", "starting_structure": "a measured one from the Crystallography Open Database"}, "ground_state": {"method": "r²SCAN", "program": "dft", "energy_above_hull_meV_per_atom": 0, "magnetic_order": "none"}, "notes_on_the_results": {"notes": ["Its energy isn't settled. One Ag lies 8.7 Å away, about as far as the supercell reaches, yet its bond to one Cd, which is 5.8 Å from the defect, goes from 2.94 to 3.24 Å. So the distortion may be that of the defect and its copies together, and a lone one's may differ. In a supercell of 54 atoms that repeats every 10.0 Å, the calculation gave 0.49 eV for the vacancy, against hcp Cd (space group P6_3/mmc). A lone vacancy's energy in this crystal may be very different, so nothing here counts as a value. A learned potential (PET-OMat) gave DFT its first guess."]}, "run_times": {"this_property": ["The learned potential PET-OMat, relaxations of a supercell with a vacancy (53 atoms, 1 defect position): 25 s on 16 vCPUs (AMD EPYC).", "r²SCAN relaxation in a fixed cell, 2 runs (3×3×3 k-mesh): 86 s (54 atoms, 6 steps) and 1.9 min (53 atoms, 7 steps) on 16 vCPUs (Intel Xeon).", "r²SCAN single point, 4 runs: from 87 s (54 atoms, 128 k-points) to 4.6 min (53 atoms, 128 k-points) on 16 vCPUs (Intel Xeon), summing to 9.8 min.", "r²SCAN relaxation in a fixed cell (53 atoms, 3×3×3 k-mesh, 4 steps): 3 s on one H100 GPU.", "r²SCAN single point, 4 runs: from 3 s (2 atoms, 3,456 k-points) to 2.5 min (53 atoms, 3×3×3 k-mesh, spin-polarised) on 4 vCPUs (Intel Xeon), summing to 3.4 min.", "r²SCAN single point (53 atoms, 3×3×3 k-mesh, spin-polarised): 22 s on 16 vCPUs (AMD EPYC).", "Together these used 3.9 vCPU-hours and 3 s of an H100.", "Its runs, timed or not, include those on the perfect crystal, but not any shared ones behind its element's energy."]}}